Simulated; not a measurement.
{"formula": "LaNi5", "space_group": "P6/mmm", "property": "surface energy and work function", "of": {"face": "(1 0 -1 1)", "termination": "half a plane of Ni, with Ni at 0.48 Å and LaNi2 at 1.45 Å beneath it as cut"}, "method": {"name": "r²SCAN on a slab", "program": "dft", "known_error": "In our r²SCAN tests on four faces of Fe and Ni, work functions were 0.25 to 1.0 eV too low, and Fe's mean surface energy matched measurement; other magnets' are untested."}, "notes": ["The slab was started in the crystal's magnetic order, and no other was tried at the face.", "The surface stress is rough: in our test on one face of a metal, it went from 0.8 to 1.9 N/m with the mesh and the thickness.", "The moments are sizes, for each element's outermost atoms, however deep those lie. Each is within a sphere whose radius is about 0.4 of its atom's shortest bond, so a change in that bond at the face changes the value by that alone.", "The cut leaves half of one plane on each side, and a face that ends in a whole plane can have very different values.", "The cut breaks 34.6 Ni–Ni (2.43 to 2.86 Å), 27.7 La–Ni (2.86 to 3.17 Å) and 3.5 La–La (3.94 Å) bonds per nm², for the two new faces together.", "The slab is bare and stoichiometric. A learned potential (PET-OMat) chose its cut and starting positions, from which r²SCAN relaxed it. A reconstruction may have been missed, and no other thickness was tried.", "The remaining notes are on the crystal's structure and ground state.", "r²SCAN can give a metal moments that are too large, or that the real one lacks, and can choose the wrong order."], "structure": {"cell": {"a": 4.96, "c": 3.938}, "sites": [["La", "1a", 0, 0, 0], ["Ni", "2c", "1/3", "2/3", 0], ["Ni", "3g", 0.5, 0, 0.5]], "relaxed_in": "r²SCAN", "starting_structure": "a measured one from the Crystallography Open Database", "slab": {"atoms": 48, "thickness_A": 11.6, "surface_cell": {"a": 6.33, "b": 9.45, "gamma": 75.0}}}, "values": {"surface_energy_J_per_m2": 1.95, "work_function_eV": 3.92, "tensile_surface_stress_averaged_over_directions_N_per_m": 1.4, "outer_atoms_move_out_from_slab_middle_A": {"Ni": -0.15}, "moment_within_spheres_of_topmost_atoms_μB": {"Ni": 0.69}, "their_moment_within_spheres_in_the_crystal_μB": {"Ni": 0.49}}, "measured": ["Measured on Ni5La (phase not stated): work function 3.47 eV (1200 to 1450 K, thermionic, at maximum emission current, thermionic emission)."], "ground_state": {"method": "r²SCAN", "program": "dft", "energy_above_hull_meV_per_atom": 0, "magnetic_order": "ferromagnetic"}, "notes_on_the_results": {"notes": ["Another cut of this face gives 1.95 J/m², as the mean of its two sides.", "Another cut of this face gives 1.93 J/m², as the mean of its two sides."]}, "run_times": {"this_property": ["The learned potential PET-OMat, first guess at the structure, which DFT may not use (6 atoms): 8 s on 4 vCPUs (AMD EPYC).", "The learned potential PET-OMat, screening and relaxations of candidate slabs, 3 runs (at most 96 atoms): from 46 s (1 face) to 3.2 min (12 faces) on 16 vCPUs (AMD EPYC), summing to 4.8 min.", "r²SCAN relaxation in a fixed cell, 2 runs (spin-polarised, cell with vacuum, 5 steps): 6 s (18 atoms, 80 k-points) and 14 s (48 atoms, 24 k-points) on one H100 GPU.", "r²SCAN relaxation in a fixed cell (18 atoms, 64 k-points, spin-polarised, cell with vacuum, 4 steps): 38 s on 4 vCPUs (AMD EPYC 9R45).", "r²SCAN relaxation in a fixed cell, 2 runs (spin-polarised, cell with vacuum): 3.4 min (24 atoms, 64 k-points, 5 steps) and 4.5 min (48 atoms, 24 k-points, 4 steps) on 16 vCPUs (AMD EPYC).", "r²SCAN single point, 4 runs (spin-polarised): from 43 s (6 atoms, 2,057 k-points) to 2.9 min (18 atoms, 154 k-points, cell with vacuum) on 4 vCPUs, summing to 6.2 min.", "r²SCAN single point, 4 runs (spin-polarised): from 41 s (6 atoms, 2,783 k-points) to 4.9 min (48 atoms, 54 k-points, cell with vacuum) on 16 vCPUs, summing to 11 min.", "r²SCAN single point (48 atoms, 54 k-points, spin-polarised, cell with vacuum): 11 min on 32 vCPUs (Intel Xeon).", "Together these used 12 vCPU-hours and 20 s of an H100.", "These runs were for 5 cuts of its faces together."]}}